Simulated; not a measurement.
{"formula": "Nb2RhGa3", "space_group": "P6_3/mmc", "property": "Bader charges", "method": {"name": "r²SCAN, with Bader's analysis of the density", "program": "our DFT code", "known_error": "In our tests on over 100 crystals, our DFT code's and VASP's mean charges of an element differed by 0.01 e in the median, and by about 0.3 e at most, in perchlorates, where our DFT code's match a calculation with all the electrons."}, "notes": ["A Bader charge is not an oxidation state: in a salt it's usually smaller, and in an alloy it also counts how the atoms share the space.", "Our own script averages the atoms' charges, and gives any maximum of the density on a bond between two like atoms of a non-metal or metalloid to those atoms.", "Electrons between the atoms, as in an electride, count as an atom's unless the density has a maximum there."], "values": {"mean_charges_e": {"Nb": 0.79, "Rh": -1.21, "Ga": -0.13}, "mean_basin_volumes_Å3": {"Nb": 16.0, "Rh": 18.2, "Ga": 13.8}}, "structure": {"cell": {"a": 5.159, "c": 7.931}, "sites": [["Nb", "4f", "1/3", "2/3", 0.0722], ["Rh", "2a", 0, 0, 0], ["Ga", "6h", 0.8286, 0.6572, 0.25]], "relaxed_in": "r²SCAN", "starting_structure": "a calculated one from the Alexandria database"}, "ground_state": {"method": "r²SCAN", "program": "our DFT code", "energy_above_hull_meV_per_atom": 0, "magnetic_order": "none"}, "run_times": {"this_property": ["Our DFT code, r²SCAN single point with Bader charges (12 atoms, 700 k-points): 33 s on 4 vCPUs (AMD EPYC)."]}}